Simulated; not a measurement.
{"formula": "CsNbB2O6", "space_group": "Pmn2_1", "property": "phonon spectrum", "method": {"name": "harmonic phonons by finite displacements in r²SCAN", "program": "Our DFT code for the forces and phonopy 4.13 for the interpolation, with our own scripts for the force constants and sums", "known_error": "In our tests of r²SCAN, 11 of 136 crystals with a measured structure had an imaginary mode, and in 7 crystals whose lowest mode was at 20i to 73i cm⁻¹, VASP's lay within 9 cm⁻¹ of it."}, "notes": ["The force constants are from frozen waves at 8 distinct wavevectors, on a superlattice that is at least 7 Å across.", "The LO–TO splitting is from Born charges and ε∞ found by perturbation theory in our DFT code with r²SCAN.", "The optical frequencies at Γ are without the shift of the longitudinal modes.", "The zone's boundary is listed only where a wave doubles the cell.", "The dispersion's lines are in the reciprocal axes of the conventional cell, and run from Γ up to the wave that doubles the primitive cell. A point with * is interpolated, which is least sure for the lowest branches, and can make a real mode imaginary. At ζ = 0 the longitudinal modes have their shift for that direction. On a superlattice under 10 Å across, a low mode with * can be off by half or more, as one was in our test of HfVGe.", "A negative frequency is an imaginary one.", "Wavevectors q are in the reciprocal axes of the conventional cell.", "The remaining notes are on the crystal's structure and ground state.", "In a wide-gap oxide of Ti, V, Nb, Ta, Mo or W, the gap in r²SCAN is typically 0 to 15% below the measured edge of absorption, by our tests."], "caution": "Some of these results are doubtful; see the notes after them.", "values": {"has_imaginary_modes": true, "most_imaginary_frequency_cm-1": -20, "most_imaginary_at": "q = (0, 1/2, 0)", "highest_frequency_cm-1": 1523, "optical_frequencies_at_gamma_cm-1": [21, 40, 50, 65, 66, 70, 75, 76, 113, 117, 164, 170, 185, 201, 201, 202, 204, 213, 218, 244, 248, 262, 273, 287, 296, 315, 321, 336, 346, 349, 384, 527, 530, 548, 583, 637, 649, 671, 671, 674, 678, 696, 700, 725, 726, 934, 937, 1068, 1078, 1201, 1203, 1297, 1304, 1319, 1355, 1366, 1519], "highest_longitudinal_frequency_at_gamma_cm-1": 1523, "frequencies_at_zone_boundary_cm-1": {"q = (0, 1/2, 0)": [-20, 23, 30, 49, 57, 57, 59, 75, 80, 83, 83, 85, 89, 122, 145, 166, 187, 189, 198, 219, 245, 248, 285, 297, 312, 317, 318, 335, 338, 345, 346, 350, 357, 373, 523, 523, 543, 567, 635, 644, 688, 689, 716, 717, 722, 727, 889, 901, 919, 951, 1066, 1074, 1194, 1198, 1290, 1302, 1316, 1325, 1346, 1425], "q = (1/2, 1/2, 0)": [19, 19, 48, 48, 65, 65, 74, 74, 81, 81, 129, 129, 156, 156, 179, 179, 189, 189, 202, 202, 212, 212, 289, 289, 303, 303, 327, 327, 340, 340, 348, 348, 358, 358, 529, 529, 552, 552, 644, 644, 690, 690, 716, 716, 723, 723, 893, 893, 921, 921, 1080, 1080, 1218, 1218, 1300, 1300, 1323, 1323, 1379, 1379], "q = (1/2, 1/2, 1/2)": [19, 19, 47, 47, 56, 56, 73, 73, 82, 82, 123, 123, 136, 136, 181, 181, 185, 185, 197, 197, 246, 246, 287, 287, 304, 304, 322, 322, 340, 340, 348, 348, 360, 360, 515, 515, 560, 560, 644, 644, 690, 690, 716, 716, 723, 723, 891, 891, 921, 921, 1079, 1079, 1216, 1216, 1308, 1308, 1324, 1324, 1374, 1374], "q = (0, 0, 1/2)": [21, 21, 47, 47, 52, 52, 63, 63, 84, 84, 114, 114, 161, 161, 170, 170, 178, 178, 207, 207, 208, 208, 248, 248, 261, 261, 293, 293, 329, 329, 331, 331, 410, 410, 537, 537, 581, 581, 644, 644, 671, 671, 676, 676, 699, 699, 728, 728, 937, 937, 1073, 1073, 1202, 1202, 1301, 1301, 1360, 1360, 1505, 1505], "q = (0, 1/2, 1/2)": [28, 28, 43, 43, 60, 60, 67, 67, 81, 81, 95, 95, 133, 133, 165, 165, 178, 178, 203, 203, 222, 222, 298, 298, 312, 312, 320, 320, 345, 345, 348, 348, 374, 374, 532, 532, 549, 549, 641, 641, 688, 688, 717, 717, 725, 725, 898, 898, 928, 928, 1070, 1070, 1196, 1196, 1296, 1296, 1325, 1325, 1388, 1388], "q = (1/2, 0, 0)": [31, 31, 42, 42, 59, 59, 65, 65, 111, 111, 136, 136, 171, 171, 175, 175, 189, 189, 205, 205, 210, 210, 251, 251, 267, 267, 285, 285, 322, 322, 334, 334, 371, 371, 535, 535, 566, 566, 663, 663, 668, 668, 683, 683, 698, 698, 724, 724, 926, 926, 1081, 1081, 1243, 1243, 1305, 1305, 1362, 1362, 1462, 1462], "q = (1/2, 0, 1/2)": [41, 41, 47, 47, 57, 57, 69, 69, 83, 83, 112, 112, 175, 175, 185, 185, 196, 196, 203, 203, 219, 219, 251, 251, 262, 262, 282, 282, 322, 322, 343, 343, 366, 366, 520, 520, 570, 570, 662, 662, 669, 669, 683, 683, 698, 698, 722, 722, 926, 926, 1082, 1082, 1235, 1235, 1312, 1312, 1361, 1361, 1460, 1460]}, "dispersion_cm-1": {"(ζ, 0, 0)": {"ζ = 0": [0, 0, 0, 21, 40, 50, 65, 66, 70, 76, 83, 113, 117, 164, 171, 185, 201, 201, 202, 204, 213, 218, 244, 248, 262, 273, 296, 308, 315, 336, 346, 349, 371, 384, 530, 548, 554, 583, 649, 665, 671, 671, 674, 678, 696, 700, 725, 726, 934, 937, 1068, 1084, 1203, 1264, 1297, 1319, 1355, 1366, 1422, 1519], "ζ = 1/4*": [18, 29, 45, 50, 56, 57, 62, 64, 85, 109, 111, 118, 122, 169, 180, 181, 186, 200, 201, 207, 208, 218, 245, 249, 261, 271, 292, 305, 316, 332, 332, 349, 372, 374, 528, 546, 561, 574, 658, 664, 669, 669, 678, 681, 696, 699, 724, 725, 930, 931, 1073, 1085, 1218, 1259, 1299, 1314, 1357, 1365, 1433, 1500], "ζ = 1/2": [31, 31, 42, 42, 59, 59, 65, 65, 111, 111, 136, 136, 171, 171, 175, 175, 189, 189, 205, 205, 210, 210, 251, 251, 267, 267, 285, 285, 322, 322, 334, 334, 371, 371, 535, 535, 566, 566, 663, 663, 668, 668, 683, 683, 698, 698, 724, 724, 926, 926, 1081, 1081, 1243, 1243, 1305, 1305, 1362, 1362, 1462, 1462]}, "(0, ζ, 0)": {"ζ = 0": [0, 0, 0, 21, 40, 52, 65, 70, 71, 75, 76, 113, 118, 164, 170, 185, 201, 201, 201, 204, 213, 218, 248, 262, 268, 287, 288, 296, 315, 321, 336, 346, 349, 384, 527, 530, 548, 587, 637, 649, 671, 671, 678, 696, 700, 723, 725, 846, 934, 937, 1068, 1078, 1201, 1203, 1297, 1304, 1319, 1355, 1366, 1523], "ζ = 1/4*": [20, 31, 38, 47, 59, 61, 66, 69, 75, 103, 108, 111, 132, 144, 147, 149, 165, 167, 188, 216, 241, 244, 271, 288, 292, 300, 304, 317, 327, 328, 338, 345, 348, 376, 525, 526, 545, 571, 636, 647, 680, 680, 709, 712, 716, 725, 804, 878, 925, 940, 1067, 1076, 1196, 1201, 1293, 1303, 1317, 1339, 1356, 1470], "ζ = 1/2": [-20, 23, 30, 49, 57, 57, 59, 75, 80, 83, 83, 85, 89, 122, 145, 166, 187, 189, 198, 219, 245, 248, 285, 297, 312, 317, 318, 335, 338, 345, 346, 350, 357, 373, 523, 523, 543, 567, 635, 644, 688, 689, 716, 717, 722, 727, 889, 901, 919, 951, 1066, 1074, 1194, 1198, 1290, 1302, 1316, 1325, 1346, 1425]}, "(0, 0, ζ)": {"ζ = 0": [0, 0, 0, 21, 41, 50, 66, 66, 70, 75, 81, 113, 117, 164, 170, 185, 201, 201, 201, 204, 213, 218, 244, 248, 262, 273, 287, 296, 321, 328, 336, 349, 384, 421, 527, 548, 581, 583, 637, 649, 671, 671, 674, 678, 697, 700, 726, 730, 936, 937, 1068, 1078, 1201, 1203, 1297, 1304, 1355, 1366, 1492, 1519], "ζ = 1/4*": [11, 26, 35, 38, 48, 51, 61, 65, 74, 80, 106, 116, 117, 166, 169, 181, 193, 195, 203, 203, 211, 214, 246, 248, 261, 268, 289, 295, 323, 329, 334, 339, 396, 418, 530, 545, 581, 582, 639, 647, 671, 671, 674, 678, 698, 700, 727, 730, 936, 937, 1070, 1076, 1201, 1203, 1298, 1303, 1356, 1364, 1496, 1515], "ζ = 1/2": [21, 21, 47, 47, 52, 52, 63, 63, 84, 84, 114, 114, 161, 161, 170, 170, 178, 178, 207, 207, 208, 208, 248, 248, 261, 261, 293, 293, 329, 329, 331, 331, 410, 410, 537, 537, 581, 581, 644, 644, 671, 671, 676, 676, 699, 699, 728, 728, 937, 937, 1073, 1073, 1202, 1202, 1301, 1301, 1360, 1360, 1505, 1505]}}, "density_of_states": {"bin_width_cm-1": 100, "percent_of_modes": [16, 16, 11, 13, 0, 7, 8, 7, 2, 3, 3, 0, 4, 7, 2, 0], "percent_imaginary": "<0.1"}, "mean_frequency_cm-1": null, "zero_point_energy_meV_per_atom": null, "vibrational_entropy_J_per_K_mol_atoms": null, "isochoric_heat_capacity_J_per_K_mol_atoms": null}, "structure": {"cell": {"a": 7.579, "b": 3.996, "c": 9.766}, "sites": [["Cs", "2a", 0, 0.0305, 0], ["Nb", "2a", 0, 0.3859, 0.3897], ["B", "4b", 0.1632, 0.5111, 0.678], ["O", "2a", 0, 0.5346, 0.7439], ["O", "2a", 0, 0.937, 0.3889], ["O", "4b", 0.1765, 0.4408, 0.5429], ["O", "4b", 0.191, 0.4346, 0.2551]], "relaxed_in": "r²SCAN", "starting_structure": "a measured one from the Crystallography Open Database"}, "ground_state": {"method": "r²SCAN", "program": "our DFT code", "energy_above_hull_meV_per_atom": 0, "magnetic_order": "none"}, "notes_on_the_results": {"notes": ["There are imaginary modes at 1 of the 8 wavevectors that were calculated. The lowest calculated mode is 20i cm⁻¹ at q = (0, 1/2, 0). It has 71% of its kinetic energy on O and 21% on Cs. O moves furthest. So the crystal would probably distort at 0 K, unless zero-point motion prevents it. Heat can make such a structure stable, which harmonic phonons can't show.", "The sums over the modes don't count as values, since they need every mode to be real. With every imaginary mode taken as a real one of the same size, the sums over the zone give a mean frequency of 506 cm⁻¹, a zero-point energy of 94.1 meV per atom, and at 298 K an entropy of 20.2 and a heat capacity of 16.2 J/(K·mol of atoms). The lowest gap in the spectrum runs from 421 to 515 cm⁻¹."]}, "run_times": {"this_property": ["Our DFT code, r²SCAN single point, 35 runs (20 atoms, 32 k-points): 10 to 13 s each on 4 vCPUs (AMD EPYC), summing to 6.7 min.", "Our DFT code, r²SCAN single point, 111 runs (40 atoms, 16 k-points): 10 to 18 s each on 16 vCPUs (AMD EPYC), summing to 23 min.", "Our DFT code, r²SCAN DFPT permittivity and Born charges with their ground state (20 atoms, 36 k-points, further k-points of its own for the field's response): 16 s on 16 vCPUs (AMD EPYC).", "phonopy, phonon spectrum and thermal properties from given force constants (20 atoms): 13 s on 4 vCPUs (Intel Xeon).", "phonopy, phonon density of states from given force constants (20 atoms): 3 s on 4 vCPUs (Intel Xeon).", "phonopy, phonon dispersion from given force constants (20 atoms): 2 s on 4 vCPUs (Intel Xeon).", "Together these used 6.6 vCPU-hours."]}}